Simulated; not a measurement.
{"formula": "C6H13N3O2S", "space_group": "P-1", "property": "spin–orbit splittings at the band edges", "method": {"name": "r²SCAN with spin–orbit coupling", "program": "dft", "known_error": "In our tests on 11 semiconductors with no atom heavier than tellurium, r²SCAN's split-off energies were typically 5% under the measured ones (in Carrier and Wei, arXiv:cond-mat/0403409), while its gaps are usually too narrow, and its spin splittings have had only one test against measurement (Sakano et al., arXiv:1205.3005)."}, "notes": ["The bands, and so the gap, were made self-consistent with spin–orbit coupling, with no atom moved.", "The crystal has an inversion, which with time reversal keeps every level twofold, so no band's spins are split.", "Coordinates of k are in the reciprocal axes of the conventional cell.", "The remaining notes are on the crystal's structure and ground state.", "In a crystal of molecules, the gap in r²SCAN+rVV10 was typically 35 to 45% narrower than by G₀W₀ in our tests."], "structure": {"cell": {"a": 5.836, "b": 7.071, "c": 11.113, "alpha": 75.51, "beta": 84.07, "gamma": 80.17}, "sites": [["C", "2i", 0.0064, 0.2469, 0.3586], ["C", "2i", 0.2684, 0.349, 0.0101], ["C", "2i", 0.2773, 0.7771, 0.2267], ["C", "2i", 0.3017, 0.3158, 0.5083], ["C", "2i", 0.3279, 0.8258, 0.0248], ["C", "2i", 0.4803, 0.3285, 0.802], ["H", "2i", -0.0062, 0.5982, 0.6899], ["H", "2i", 0.0281, 0.8406, 0.7036], ["H", "2i", 0.1205, 0.7676, 0.5616], ["H", "2i", 0.1187, 0.982, 0.8902], ["H", "2i", 0.1308, 0.2633, 0.007], ["H", "2i", 0.1643, 0.29, 0.5825], ["H", "2i", 0.2063, 0.5055, 0.9729], ["H", "2i", 0.2728, 0.4676, 0.4521], ["H", "2i", 0.309, 0.3271, 0.1067], ["H", "2i", 0.345, 0.2644, 0.7714], ["H", "2i", 0.3908, 0.8675, 0.8342], ["H", "2i", 0.4731, 0.279, 0.5464], ["H", "2i", 0.4632, 0.487, 0.7578], ["O", "2i", 0.1899, 0.7785, 0.3324], ["O", "2i", 0.4607, 0.1999, 0.3025], ["N", "2i", 0.1744, 0.8653, 0.1187], ["N", "2i", 0.2783, 0.8942, 0.9068], ["N", "2i", 0.4735, 0.2903, 0.9361], ["S", "2i", 0.2906, 0.1473, 0.4137]], "relaxed_in": "r²SCAN+rVV10", "starting_structure": "a measured one from the Crystallography Open Database"}, "values": {"r²SCAN_gap_without_the_coupling_eV": 4.41, "r²SCAN_gap_with_the_coupling_eV": 4.41, "valence_top_at": "zone-boundary point k = (0, 0, 0.5)", "conduction_bottom_at": "near k = (0.33, 0.11, 0.17)", "valence_spin_splitting_meV": 0, "valence_spin_splitting_coefficient_α_eV_Å": 0, "conduction_spin_splitting_meV": 0, "conduction_spin_splitting_coefficient_α_eV_Å": 0}, "ground_state": {"method": "r²SCAN+rVV10", "program": "dft", "energy_above_hull_meV_per_atom": 168, "magnetic_order": "none"}, "notes_on_the_results": {"notes": ["Without the coupling, neither edge is a threefold level that lies clear of the other bands, so no split-off energy is given.", "The remaining notes are on the crystal's structure and ground state.", "Its volume ends 6% smaller than in the measured structure from which it began. The calculation leaves out thermal and zero-point expansion."]}, "run_times": {"this_property": ["r²SCAN single point, 2 runs (50 atoms): 9 s (24 k-points) and 17 s (108 k-points) on 16 vCPUs (AMD EPYC).", "r²SCAN single point with band energies, 2 runs (50 atoms, 24 k-points): 11 s (bands at 38 k-points) and 22 s (bands at 108 k-points) on 16 vCPUs (AMD EPYC).", "r²SCAN+SOC single point with band energies (50 atoms, 24 k-points, with a search for the band edges over many further k-points): 17 s on 16 vCPUs (AMD EPYC).", "Together these used 20 vCPU-minutes."]}}